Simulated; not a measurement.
{"formula": "Ba2Zn2ClF7", "space_group": "P2_1/m", "property": "orbital make-up of the electronic states", "method": {"name": "r²SCAN, with Löwdin's projections of the states", "program": "our DFT code", "known_error": "In our tests on 61 crystals, our DFT code and VASP agreed within 0.05 eV on a centre and 1 point on a share nine times in ten, but another choice of orbitals often changes a share by 10 to 60% of itself, and typically moves a centre by 0.1 eV, or by 0.3 for an early metal's d and 0.7 for a metal's p."}, "notes": ["Our DFT code projects the states on free atoms' orbitals, made orthogonal by Löwdin's method, and our own script averages over energy, so counts and shares are approximate.", "A shell's centre is the mean energy of the middle 80% of its filled states, over all its element's atoms, and its marks are the means around their 10% and 90% points. Its count includes its share of the bonds, so a formally empty shell has one too.", "What a shell has below the lowest energy that is counted, as in the 2s bands of N, O and F, is left out, so its count can be short.", "In our tests against measurement (in arXiv:1505.05245 and arXiv:2007.11150), r²SCAN put the d states of Zn and Cd 1.6 to 3.2 eV too high.", "Energies are from the valence-band top, and states are counted down to −12 eV, or −17 for Ba 5p and Zn 3d. A shell may have gaps between its marks, so its centre is a mean and needn't be a level. Weight in a distant band can pull a mark far out, and the centre too.", "The shares of the highest filled and the lowest empty state are means over any states that are degenerate with them. Those within 0.3 eV can differ, since a flatter band nearby can outweigh that state.", "The empty d shell of Ba is projected on for the shares, and not for the counts.", "The d shell of Ba is wide enough to take in part of the neighbours' states, so its weight in the filled states can be too high.", "These states are calculated without spin–orbit coupling, which would split Ba 5p.", "The remaining notes are on the crystal's structure and ground state.", "The gap of a halide in r²SCAN is typically 25 to 35% too narrow, by our tests."], "caution": "Some of these results are doubtful; see the notes after them.", "structure": {"cell": {"a": 7.668, "b": 5.797, "c": 8.923, "beta": 106.9}, "sites": [["Ba", "2e", 0.1662, 0.25, 0.4107], ["Ba", "2e", 0.2017, 0.25, 0.9267], ["Zn", "2e", 0.6724, 0.25, 0.2662], ["Zn", "2e", 0.6851, 0.25, 0.8281], ["Cl", "2e", 0.62, 0.25, 0.5311], ["F", "2e", 0.7544, 0.25, 0.0678], ["F", "4f", 0.1271, 0.5075, 0.1587], ["F", "4f", 0.1396, 0.5014, 0.6549], ["F", "4f", 0.493, 0.0024, 0.1702]], "relaxed_in": "r²SCAN", "starting_structure": "a measured one from the Crystallography Open Database"}, "values": {"filled_shells": {"Ba 5p": {"electrons_per_atom": 6.0, "centre_eV": -9.59, "lower_mark_eV": -9.7, "upper_mark_eV": -8.6}, "Zn 3d": {"electrons_per_atom": 10.0, "centre_eV": -3.27, "lower_mark_eV": -4.6, "upper_mark_eV": -1.1}, "Cl 3p": {"electrons_per_atom": 5.7, "centre_eV": -1.15, "lower_mark_eV": -3.5, "upper_mark_eV": -0.2}, "F 2p": {"electrons_per_atom": 5.8, "centre_eV": -2.4, "lower_mark_eV": -4.5, "upper_mark_eV": -1.1}}, "shares_within_0.3_eV_of_the_valence_band_top_percent": {"F 2p": 39, "Cl 3p": 33, "Zn 3d": 26, "Ba 5d": 1, "the rest": 1}, "shares_within_0.3_eV_of_the_conduction_band_bottom_percent": {"F 2p": 6, "Ba 5d": 2, "the rest": 91}, "shares_of_the_highest_filled_state_percent": {"F 2p": 38, "Cl 3p": 30, "Zn 3d": 30, "Ba 5d": 1, "the rest": 1}, "shares_of_the_lowest_empty_state_percent": {"F 2p": 5, "Ba 5d": 2, "the rest": 94}}, "ground_state": {"method": "r²SCAN", "program": "our DFT code", "energy_above_hull_meV_per_atom": 0, "magnetic_order": "none"}, "notes_on_the_results": {"notes": ["The highest energy at which Ba 5p holds most of the states is −9.35 eV, and the next band begins 4.00 eV above that.", "The rest of the states lies in shells that aren't named, such as most elements' outer s, or in no orbital, as between the atoms. At the conduction-band bottom it is so large that the named shells are a poor description. Most metals' empty p shells aren't projected on, so their neighbours' counts and shares take in part of that weight."]}, "run_times": {"this_property": ["Our DFT code, r²SCAN single point with density of states, 2 runs (24 atoms, 60 k-points, 560-point k-mesh for the density of states): 55 to 75 s each on 16 vCPUs.", "Of these, the runs added for the analysis of the shells (methods run: r²SCAN) used 15 vCPU-minutes.", "Of these, the runs added for the analysis of the band edges (methods run: r²SCAN) used 20 vCPU-minutes.", "A calculation may also rest on runs that weren't added for it."]}}